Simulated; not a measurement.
{"material": "amorphous Si₃₇B₃₅Al₂₈ oxide", "nominal_atomic_percent": {"Al": 10.43, "B": 13.04, "O": 62.76, "Si": 13.78}, "how_its_cells_were_made": "The learned potential PET-MAD-S 1.6 cooled 6 melts of about 102 atoms (starting temperature 4200 to 4400 K) at 120 K/ps, with its pressure corrected to DFT's, to 45% of their starting temperature, and then to 300 K in a few ps. VASP, in r²SCAN+rVV10 without spin, then relaxed each glass's atoms and volume at 0 K. Springs kept the hot anions from pairing. So fast a quench leaves more disorder than a real glass has, and the composition may really crystallise or unmix.", "cell": "Number 1 of 6. One cell's values scatter about the glass's.", "atoms_in_the_cell": {"Al": 11, "B": 13, "O": 64, "Si": 14}, "structure": {"method": "A learned potential's quench, last relaxed in r²SCAN+rVV10 by our DFT code.", "cubic_cell_side_angstrom": 10.957, "positions_angstrom": {"Al": [[0.76, 4.85, 9.68], [7.56, 2.85, 5.1], [5.68, 3.75, 7.48], [5.78, 2.63, 1.82], [5.8, 0.9, 8.48], [3.42, 7.88, 7.41], [3.79, 4.8, 0.99], [9.95, 7.11, 10.49], [3.08, 6.9, 4.35], [5.76, 8.6, 0.41], [6.15, 5.6, 10.07]], "B": [[7.02, 9.39, 2.76], [10.27, 6.08, 4.61], [4.05, 10.7, 10.37], [10.15, 2.13, 6.04], [3.65, 4.42, 5.48], [2.55, 7.16, 1.8], [1.89, 3.49, 0.97], [5.46, 7.62, 3.24], [3.39, 10.7, 1.16], [10.39, 0.01, 3.31], [6.0, 6.45, 7.39], [10.27, 3.82, 4.21], [5.08, 3.09, 10.17]], "O": [[6.18, 5.3, 8.23], [1.08, 9.46, 9.8], [9.49, 1.75, 7.14], [10.17, 8.68, 0.41], [0.45, 3.29, 3.75], [6.16, 9.31, 5.75], [7.11, 9.46, 10.75], [3.02, 0.44, 0.02], [9.33, 2.76, 0.2], [9.38, 9.96, 9.3], [7.44, 2.3, 2.12], [5.23, 2.69, 8.83], [2.98, 3.43, 1.75], [4.76, 6.82, 7.16], [1.96, 7.12, 3.04], [7.11, 7.0, 6.83], [9.37, 0.53, 2.59], [8.5, 7.47, 9.6], [7.47, 1.22, 8.79], [8.73, 8.85, 5.97], [9.81, 5.04, 3.85], [8.65, 3.67, 8.79], [4.77, 10.79, 9.31], [0.66, 6.83, 9.92], [4.75, 4.43, 10.41], [5.41, 0.65, 6.83], [0.64, 0.65, 3.28], [7.7, 1.26, 4.51], [1.97, 4.6, 0.07], [5.31, 2.22, 0.19], [7.18, 2.98, 6.84], [10.3, 9.89, 4.12], [4.98, 1.79, 3.08], [5.98, 8.55, 2.26], [4.13, 5.23, 4.39], [2.12, 7.98, 0.77], [3.74, 9.45, 6.83], [6.21, 6.49, 3.36], [5.62, 7.11, 10.59], [2.93, 7.8, 9.06], [7.18, 9.27, 8.14], [7.98, 8.77, 3.45], [0.4, 1.67, 5.7], [0.37, 3.07, 9.54], [4.4, 7.93, 3.96], [7.41, 4.69, 10.82], [2.68, 1.84, 4.3], [3.67, 6.4, 1.6], [9.97, 5.26, 10.47], [0.88, 2.6, 1.07], [2.38, 6.97, 6.08], [9.48, 3.11, 5.18], [3.17, 10.9, 2.42], [10.78, 0.55, 10.82], [9.99, 7.33, 4.24], [2.3, 4.49, 5.64], [4.33, 9.76, 0.5], [4.49, 3.8, 6.28], [1.31, 5.22, 8.01], [5.35, 4.36, 2.11], [0.03, 5.77, 5.74], [6.65, 4.13, 4.43], [4.3, 10.74, 4.65], [6.88, 10.69, 2.48]], "Si": [[10.58, 9.95, 10.4], [1.45, 5.6, 6.49], [8.81, 4.08, 10.37], [1.77, 8.02, 10.13], [7.29, 8.63, 6.66], [8.25, 2.34, 8.0], [3.82, 0.88, 3.61], [4.87, 10.29, 6.07], [8.05, 9.04, 9.51], [10.83, 2.18, 10.81], [5.64, 5.0, 3.57], [7.84, 0.99, 2.92], [9.25, 8.73, 4.46], [1.1, 1.86, 4.22]]}}, "density": {"method": "The volume that VASP's r²SCAN+rVV10 gave after the learned potential's quench.", "known_error": "It was 4% from the measured density (root mean square) in 45 oxide glasses and dense films.", "g_per_cm3": 2.34}, "thermal_conductivity": {"method": "Calculated by the harmonic theory of Allen and Feldman, in r²SCAN+rVV10 without spin, by our plane-wave PAW DFT code. That relaxed the cell's atoms again at its volume, to 0.003 eV/Å, and found its force constants by perturbation theory, at 500 eV and Γ. They were interpolated to 4×4×4 wavevectors, with the long-ranged forces of the Born charges. A mode's diffusivity sums its couplings to the others by the heat flux, and we gave that sum's delta function a Gaussian's standard deviation of 1.6 meV, which is four spacings of the lower half of the modes. The modes have Bose–Einstein statistics, and the structure is frozen at every temperature. Anharmonicity, the long free paths of sound waves, any electrons' heat and a film's interfaces are left out.", "known_error": "It usually reads low, and it failed its check on films. For about 55 bulk oxide glasses at room temperature, it gave a median 0.8 of the measured value, and 0.65 to 1.1 for eight in ten. About a quarter of those were measured as diffusivities, which we multiplied by our own heat capacities. For 19 oxide and nitride films the median was 0.8 too, but that range was 0.5 to 1.6, and it predicted the changes between one laboratory's films no better than assuming none. In–Zn and In–Ga–Zn oxides read 0.45 to 0.75, and no oxide of Hf or Zr could be checked. Other temperatures are nearly unchecked, and the cold values can be much lower still, as Si₃N₄'s was at 100 K.", "at_300_k_w_per_m_k": 0.784, "along_x_y_and_z_at_300_k_w_per_m_k": [0.757, 0.892, 0.704], "by_temperature_w_per_m_k": {"100 K": 0.391, "150 K": 0.539, "200 K": 0.645, "250 K": 0.724, "300 K": 0.784, "400 K": 0.868, "500 K": 0.921, "600 K": 0.956}}, "dielectric_response": {"method": "Perturbation theory in r²SCAN+rVV10 by our DFT code, on a shifted 2×2×2 mesh, with the ions' part from the harmonic modes at Γ. One soft mode can dominate that part in a cell.", "known_error": "These weren't themselves checked against measurements. In 356 oxide cells both constants were a median 2% above those of a method in VASP, whose static constant erred by about 25% against measured oxides. That one was 1.6 to 1.8 times too high for five of nine films with much La or Zr, and only 0.4 to 0.6 of the four highest measured constants, those of Nb₂O₅, SrTa₂O₆, LaLuO₃ and a bismuth borate.", "electronic_dielectric_constant": 2.31, "static_dielectric_constant": 4.7, "mean_born_charges_e": {"Al": 2.72, "B": 2.12, "O": -1.6, "Si": 3.2}}, "run_times": ["r²SCAN+rVV10 relaxation, perturbation theory with a field and Allen–Feldman sums in our DFT code (102 atoms): 348 s on 16 vCPUs (AMD EPYC)."]}